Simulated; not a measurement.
{"formula": "La6FeAg2", "space_group": "P2_1/c", "property": "electric field gradients and quadrupole couplings", "method": {"name": "r²SCAN", "program": "dft", "known_error": "In our tests on 74 crystals, 83 quadrupole couplings of various elements lay typically 10% from the measured ones, and within 25% four times in five, though small ones can be far off."}, "notes": ["The gradients are for atoms at rest. Vzz is the tensor's principal value of largest size. A coupling is the size of eQVzz/h, for the isotope's tabulated quadrupole moment Q (Stone, IAEA, INDC(NDS)-0833, 2021). A site's number counts its element's sites in the structure's order.", "The remaining notes are on the crystal's structure and ground state.", "r²SCAN puts the magnetic metals Cr, Fe and Co too low in energy beside many of their compounds, so one that has been made can seem unstable, most of all where that element is among its competing phases."], "caution": "Some of these results are doubtful; see the notes after them.", "values": {"sites": {"La1": {"Vzz_1e21_V_per_m2": 9.11, "asymmetry": 0.57, "Vzz_axis": "towards a neighbouring Fe", "isotope": "139La", "quadrupole_coupling_size_MHz": 45.4, "highest_NQR_line_MHz": 9.39}, "La2": {"Vzz_1e21_V_per_m2": 9.07, "asymmetry": 0.67, "Vzz_axis": "at 25° to its shortest bond (to Fe)", "isotope": "139La", "quadrupole_coupling_size_MHz": 45.2, "highest_NQR_line_MHz": 9.23}, "La3": {"Vzz_1e21_V_per_m2": 9.57, "asymmetry": 0.73, "Vzz_axis": "towards a neighbouring Fe", "isotope": "139La", "quadrupole_coupling_size_MHz": 47.7, "highest_NQR_line_MHz": 9.63}, "Fe": {"Vzz_1e21_V_per_m2": 1.9, "asymmetry": 0.25}, "Ag": {"Vzz_1e21_V_per_m2": -2.48, "asymmetry": 0.84}}}, "structure": {"cell": {"a": 7.197, "b": 7.495, "c": 12.562, "beta": 123.41}, "sites": [["La", "4e", 0.1447, 0.0123, 0.248], ["La", "4e", 0.2511, 0.7045, 0.0528], ["La", "4e", 0.3359, 0.1993, 0.047], ["Fe", "2a", 0, 0, 0], ["Ag", "4e", 0.2908, 0.0729, 0.7592]], "relaxed_in": "r²SCAN", "starting_structure": "a calculated one from the Alexandria database"}, "ground_state": {"method": "r²SCAN", "program": "dft", "energy_above_hull_meV_per_atom": 97, "magnetic_order": "none"}, "notes_on_the_results": {"notes": ["At Fe and Ag, a coarser mesh of k-points may change the gradient by up to a quarter, or by 0.04 × 10²¹ V/m² where it is small.", "Where the asymmetry is near 1, Vzz's sign and axis say little."]}, "run_times": {"this_property": ["r²SCAN single point with electric field gradients, 2 runs (18 atoms): 45 s (168 k-points) and 2.1 min (350 k-points) on 16 vCPUs (Intel Xeon)."]}}